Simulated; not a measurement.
{"material": "P6₃/mmc V₂AlC(0001) on Fm-3m Co₂FeGa(111)", "family": "joints between two conductors", "design": {"substrate": "Co2FeGa", "film": "V2AlC", "fit": 1}, "method": "One abrupt interface between two stoichiometric slabs in vacuum, at 0 K, with the film strained to the substrate. Indices are on the axes of each space group's standard setting. Each crystal was relaxed beforehand in r²SCAN+rVV10 in VASP. The learned potential PET-MAD ranked its faces and endings, and with D3 chose the arrangement, and but for magnetic metals and some other magnets set the film's thinning and inner displacements and each slab's far face, which DFT holds as they are. r²SCAN+rVV10 in our DFT code (PAW, 480 eV, dipole correction) relaxed up to 6 Å on each side of the interface, and the same atoms of each slab alone, for up to three pairs of endings. The values are those of the pair with the highest work of separation less the cost of its two cuts, which is the potential's less what the bare slabs gain in DFT.", "check_against_measurements": {"summary": "The works were compared with published values for 30 pairs. The 6 pairs of solid elements, whose values rest on estimated surface energies, were 0.27 J/m² off (root mean square), but the 24 of a metal on a carbide, nitride or boride, mostly measured as liquid drops and then raised by 28% (the median by which the solid metals' calculated surface energies exceed their liquids' measured surface tensions), were 1.3 J/m² too high on average, and their differences hardly beat predicting none (1.15 against 1.26 J/m²). The work functions of 41 faces, nearly all of elements, were 0.31 eV off, and 0.11 eV too low on average. Works between other compounds, and the distance, are unchecked. About a fifth of the library was added after this comparison: most of its magnets, ordered alloys and semimetals, every crystal of over 24 atoms, and those with Pr, Nd or a noble gas.", "properties": {"work of separation": {"bar": "missed, with an error in a change of 1.18 J/m², against a bar of 0.45 and 1.44 for predicting no change", "least_change_taken_as_resolved": "1.45 J/m²"}, "contact potential": {"bar": "missed, with an error in a change of 0.41 eV, against a bar of 0.30 and 0.82 for predicting no change", "least_change_taken_as_resolved": "0.45 eV"}}}, "warnings": ["r²SCAN often makes a magnetic metal's moments too large, as it may Co₂FeGa's.", "Nothing tests how far the two crystals would react in time, or whether this interface could be grown. Other faces, endings or oxygen contents can give very different values."], "caution": "Some of these results are doubtful; see the notes after them.", "substrate": {"formula": "Co2FeGa", "space_group": "Fm-3m", "lattice_lengths_A": [5.653, 5.653, 5.653], "face": "(111)", "cells_in_the_ending": 1, "outer_planes_before_relaxing": "Co, Fe at 0.8 Å, Co at 1.6 Å, Ga at 2.4 Å", "on_the_relaxed_bare_face": "each element's outermost atom lies at a depth of 0.0 Å for Co, 0.8 Å for Fe and 2.4 Å for Ga", "bare_work_function_eV": 4.18}, "film": {"formula": "V2AlC", "space_group": "P6_3/mmc", "lattice_lengths_A": [2.88, 2.88, 13.097], "face": "(0001)", "cells_in_the_ending": 1, "outer_planes_before_relaxing": "Al, V at 2.1 Å", "on_the_relaxed_bare_face": "each element's outermost atom lies at a depth of 0.0 Å for Al, 2.1 Å for V and 3.2 Å for C", "note": "The lattice lengths are the unstrained crystal's, and the bare levels the strained film's.", "bare_work_function_eV": 4.17}, "fit": "7 cells of V₂AlC(0001) on 4 of Co₂FeGa(111), with [1-540] along [10-1], in 55.3 Å² and 120 atoms; the film is strained by +4.9% and +4.9% in the plane and −3.0% along its normal", "values": {"work_of_separation_J_per_m2": 4.59, "shortest_distance_across_A": 2.34, "contact_potential_eV": -0.02}, "standard_errors": {"contact_potential_eV": 0.31, "shortest_distance_across_A": 0.16}, "definitions": {"work_of_separation_J_per_m2": "The energy to part the interface into two relaxed slabs, with the film still strained.", "shortest_distance_across_A": "The shortest distance between an atom of the substrate and one of the film.", "contact_potential_eV": "The film's work function less the substrate's, on the bare faces that join.", "standard_errors": "Rough allowances for tied endings, a field in a slab, charge in r²SCAN's bands or a semimetal's gap on the k-mesh. They aren't statistical, and leave out the method's own error."}, "search": ["the learned potential PET-MAD, with D3's dispersion, relaxed 64 placings of 4 pairs of endings, and has a work of separation of 4.94 J/m² for this one", "Co₂FeGa ends, before relaxing and in one cell of its face, in Co, Fe at 0.8 Å, Co at 1.6 Å, Ga at 2.4 Å", "V₂AlC ends, before relaxing and in one cell of its face, in Al, V at 2.1 Å", "the potential has no spin, and was given Ni in place of Co and Cr in place of Fe", "in the search, magnetic Co₂FeGa kept its bulk's structure throughout"], "other_endings": ["in the same DFT with V₂AlC ending in V, C at 1.1 Å, V at 2.3 Å, which ranks 0.05 J/m² behind: contact potential +0.61 eV and work of separation 4.59 J/m², with a bare work function of 4.79 eV for V₂AlC and V–Co nearest across (its joined cell's furthest atom, of Co, moved 0.27 Å)", "in the same DFT with Co₂FeGa ending in Ga, Co at 0.8 Å, Fe at 1.6 Å, Co at 2.4 Å and V₂AlC ending in V, C at 1.1 Å, V at 2.3 Å, which ranks 0.70 J/m² behind: contact potential −0.07 eV and work of separation 4.02 J/m², with a bare work function of 4.86 eV for Co₂FeGa, a bare work function of 4.79 eV for V₂AlC and V–Ga nearest across (its joined cell's furthest atom, of Ga, moved 0.31 Å)", "another pair of endings ties with the first, in this ranking or in the potential's alone, so its values could have come first"], "bonding": "shortest distance across 2.34 Å (Al–Co, the film's atom first); contacts within 1.17 times their covalent radii and 0.7 Å of both atoms' shortest: Al–Co 37.9 per nm² at 2.34–2.60 Å, Al–Fe 18.1 per nm² at 2.36–2.87 Å", "magnetism": ["bulk Co₂FeGa is ferromagnetic, with 1.2 µB on Co and 2.9 µB on Fe and 5.1 µB for each formula unit, which came lowest from 10 collinear starts in VASP's r²SCAN before it was relaxed, by 144 meV for each magnetic atom; longer and non-collinear orders weren't tried, and the real crystal's may differ", "in our DFT code's spheres, which differ from VASP's, its magnetic atoms nearest the interface have 1.1 to 1.3 µB on Co and 2.8 µB on Fe, against 1.9 µB on Co and 3.0 µB on Fe at the bare face; inside the slab they have 3.0 µB on Fe and 1.3 µB on Co", "with spins started as in the bulk, the joined cell has 80.4 µB, and its parts 86.9"], "moments_of_the_structures_atoms_bohr_magnetons": [-0.11, 1.41, 2.91, 1.34, -0.06, 1.32, 2.96, 1.31, -0.06, 1.38, 2.94, 1.42, -0.06, 1.41, 2.77, 1.12, -0.11, 1.41, 2.91, 1.35, -0.06, 1.32, 2.96, 1.31, -0.06, 1.38, 2.94, 1.42, -0.06, 1.42, 2.8, 1.28, -0.11, 1.42, 2.91, 1.34, -0.06, 1.3, 2.96, 1.31, -0.06, 1.38, 2.96, 1.39, -0.06, 1.64, 2.8, 1.13, -0.11, 1.41, 2.91, 1.34, -0.06, 1.32, 2.96, 1.31, -0.06, 1.39, 2.94, 1.42, -0.06, 1.41, 2.8, 1.14, -0.46, 0.02, -0.15, -0.0, -0.05, 0.01, -0.19, -0.03, -0.46, 0.02, -0.01, -0.0, 0.01, 0.01, -0.2, -0.03, 0.48, 0.02, 0.02, 0.0, -0.02, 0.01, 0.13, -0.03, -0.43, 0.01, -0.01, -0.0, 0.01, 0.0, -0.13, -0.03, 0.48, 0.01, -0.0, 0.0, 0.0, 0.0, 0.1, -0.03, 0.48, -0.06, 0.02, 0.0, -0.02, -0.0, 0.08, -0.03, -0.46, 0.01, 0.01, -0.0, -0.01, 0.0, -0.19, -0.03], "structure": {"cell_A": [[7.995, 0.0, 0.0], [-3.997, 6.923, 0.0], [0.0, 0.0, 38.4]], "symbols": "Ga Co Fe Co Ga Co Fe Co Ga Co Fe Co Ga Co Fe Co Ga Co Fe Co Ga Co Fe Co Ga Co Fe Co Ga Co Fe Co Ga Co Fe Co Ga Co Fe Co Ga Co Fe Co Ga Co Fe Co Ga Co Fe Co Ga Co Fe Co Ga Co Fe Co Ga Co Fe Co V C V Al V C V Al V C V Al V C V Al V C V Al V C V Al V C V Al V C V Al V C V Al V C V Al V C V Al V C V Al V C V Al V C V Al", "substrate_atoms": 64, "positions_from_the_learned_potential_A": [[2.0, 1.15, 7.13], [0.0, 2.31, 7.95], [4.0, 0.0, 8.76], [2.0, 1.15, 9.58], [0.0, 2.31, 10.39], [4.0, 0.0, 11.21], [2.0, 1.15, 12.03], [0.0, 2.31, 12.84], [4.0, 0.0, 13.66], [2.0, 1.15, 14.47], [0.0, 2.31, 15.29], [4.0, 0.0, 16.11], [2.0, 1.15, 16.92], [0.0, 2.31, 17.74], [0.0, 0.0, 18.55], [2.0, 1.15, 19.37], [-0.0, 4.62, 7.13], [-2.0, 5.77, 7.95], [2.0, 3.46, 8.76], [-0.0, 4.62, 9.58], [-2.0, 5.77, 10.39], [2.0, 3.46, 11.21], [0.0, 4.62, 12.03], [-2.0, 5.77, 12.84], [2.0, 3.46, 13.66], [0.0, 4.62, 14.47], [-2.0, 5.77, 15.29], [2.0, 3.46, 16.11], [0.0, 4.62, 16.92], [-2.0, 5.77, 17.74], [-2.0, 3.46, 18.55], [0.0, 4.62, 19.37], [6.0, 1.15, 7.13], [4.0, 2.31, 7.95], [7.99, 0.0, 8.76], [6.0, 1.15, 9.58], [4.0, 2.31, 10.39], [7.99, 0.0, 11.21], [6.0, 1.15, 12.03], [4.0, 2.31, 12.84], [7.99, 0.0, 13.66], [6.0, 1.15, 14.47], [4.0, 2.31, 15.29], [7.99, 0.0, 16.11], [6.0, 1.15, 16.92], [4.0, 2.31, 17.74], [4.0, 0.0, 18.55], [6.0, 1.15, 19.37], [4.0, 4.62, 7.13], [2.0, 5.77, 7.95], [6.0, 3.46, 8.76], [4.0, 4.62, 9.58], [2.0, 5.77, 10.39], [6.0, 3.46, 11.21], [4.0, 4.62, 12.03], [2.0, 5.77, 12.84], [6.0, 3.46, 13.66], [4.0, 4.62, 14.47], [2.0, 5.77, 15.29], [6.0, 3.46, 16.11], [4.0, 4.62, 16.92], [2.0, 5.77, 17.74], [2.0, 3.46, 18.55], [4.0, 4.62, 19.37], [4.56, 5.28, 31.27], [-2.3, 6.6, 30.3], [7.99, 0.01, 29.23], [4.56, 5.28, 27.09], [7.98, 0.01, 24.91], [-2.31, 6.61, 23.87], [4.59, 5.24, 22.79], [0.0, 0.0, 20.9], [6.27, 0.34, 31.27], [-0.58, 1.66, 30.3], [5.7, 1.99, 29.23], [6.27, 0.34, 27.09], [5.72, 1.96, 24.97], [-0.57, 1.64, 23.86], [6.22, 0.33, 22.78], [5.34, 3.04, 20.84], [1.7, 4.29, 31.27], [2.84, 5.61, 30.3], [1.13, 5.94, 29.23], [1.7, 4.29, 27.09], [1.15, 5.94, 24.97], [2.86, 5.63, 23.86], [1.68, 4.31, 22.9], [1.82, 5.71, 20.34], [3.98, 2.31, 31.27], [5.13, 3.63, 30.3], [3.42, 3.96, 29.23], [3.99, 2.31, 27.09], [3.43, 4.0, 24.97], [5.16, 3.64, 23.95], [3.99, 2.31, 22.94], [2.69, 3.11, 20.84], [-0.58, 6.27, 31.27], [4.56, 0.67, 30.3], [2.85, 1.0, 29.23], [-0.58, 6.27, 27.09], [2.81, 0.99, 24.97], [4.55, 0.65, 23.95], [-0.59, 6.25, 22.9], [3.96, 0.78, 20.84], [-1.16, 3.3, 31.27], [-0.01, 4.62, 30.3], [-1.72, 4.95, 29.23], [-1.15, 3.3, 27.09], [-1.73, 4.97, 24.97], [-0.01, 4.63, 23.93], [-1.12, 3.32, 22.9], [-1.85, 5.64, 20.35], [1.13, 1.33, 31.27], [2.27, 2.65, 30.3], [0.56, 2.98, 29.23], [1.13, 1.33, 27.09], [0.55, 2.97, 24.97], [2.26, 2.67, 23.95], [1.15, 1.38, 22.79], [0.03, 2.5, 20.35]], "relaxed_positions_A": [[2.0, 1.15, 7.13], [0.0, 2.31, 7.95], [4.0, 0.0, 8.76], [2.0, 1.15, 9.58], [0.0, 2.31, 10.39], [4.0, 0.0, 11.21], [2.0, 1.15, 12.03], [0.0, 2.31, 12.84], [4.0, 0.0, 13.66], [2.0, 1.16, 14.49], [-0.0, 2.31, 15.3], [3.99, 0.01, 16.11], [2.01, 1.17, 16.95], [-0.01, 2.32, 17.78], [-0.01, 0.0, 18.4], [1.89, 1.14, 19.41], [0.0, 4.62, 7.13], [-2.0, 5.77, 7.95], [2.0, 3.46, 8.76], [0.0, 4.62, 9.58], [-2.0, 5.77, 10.39], [2.0, 3.46, 11.21], [0.0, 4.62, 12.03], [-2.0, 5.77, 12.84], [2.0, 3.46, 13.66], [-0.0, 4.62, 14.47], [-2.0, 5.77, 15.3], [2.0, 3.46, 16.11], [-0.01, 4.62, 16.9], [-2.01, 5.77, 17.78], [-1.97, 3.48, 18.5], [-0.01, 4.62, 19.34], [6.0, 1.15, 7.13], [4.0, 2.31, 7.95], [7.99, 0.0, 8.76], [6.0, 1.15, 9.58], [4.0, 2.31, 10.39], [7.99, 0.0, 11.21], [6.0, 1.15, 12.03], [4.0, 2.31, 12.84], [7.99, 0.0, 13.66], [5.99, 1.15, 14.49], [3.99, 2.31, 15.33], [7.99, 0.0, 16.08], [5.97, 1.17, 16.95], [3.99, 2.31, 18.02], [3.97, -0.04, 18.5], [6.05, 1.1, 19.41], [4.0, 4.62, 7.13], [2.0, 5.77, 7.95], [6.0, 3.46, 8.76], [4.0, 4.62, 9.58], [2.0, 5.77, 10.39], [6.0, 3.46, 11.21], [4.0, 4.62, 12.03], [2.0, 5.77, 12.84], [6.0, 3.46, 13.66], [4.0, 4.61, 14.49], [1.99, 5.77, 15.3], [5.98, 3.46, 16.11], [3.99, 4.6, 16.95], [1.98, 5.77, 17.78], [1.95, 3.5, 18.5], [4.0, 4.71, 19.41], [4.57, 5.29, 31.13], [-2.28, 6.61, 30.16], [8.0, 0.02, 29.09], [4.57, 5.29, 26.95], [8.0, 0.02, 24.79], [-2.3, 6.6, 23.72], [4.58, 5.23, 22.65], [-0.01, 0.01, 20.76], [6.28, 0.35, 31.13], [-0.57, 1.66, 30.16], [5.71, 2.0, 29.09], [6.29, 0.35, 26.95], [5.75, 1.97, 24.85], [-0.55, 1.66, 23.72], [6.23, 0.37, 22.64], [5.3, 3.06, 20.75], [1.71, 4.3, 31.13], [2.86, 5.62, 30.16], [1.15, 5.95, 29.09], [1.72, 4.3, 26.95], [1.17, 5.96, 24.86], [2.86, 5.64, 23.73], [1.68, 4.32, 22.78], [1.81, 5.71, 20.33], [4.0, 2.32, 31.13], [5.14, 3.64, 30.16], [3.43, 3.97, 29.09], [4.0, 2.32, 26.95], [3.44, 4.01, 24.86], [5.16, 3.66, 23.83], [3.99, 2.33, 22.86], [2.68, 3.07, 20.75], [-0.57, 6.28, 31.13], [4.57, 0.68, 30.16], [2.86, 1.01, 29.09], [-0.57, 6.28, 26.95], [2.83, 1.0, 24.86], [4.57, 0.65, 23.82], [-0.55, 6.24, 22.77], [3.98, 0.81, 20.75], [-1.14, 3.31, 31.13], [0.0, 4.63, 30.16], [-1.71, 4.96, 29.09], [-1.14, 3.31, 26.95], [-1.72, 4.97, 24.86], [0.01, 4.64, 23.83], [-1.11, 3.35, 22.78], [-1.86, 5.66, 20.32], [1.14, 1.33, 31.13], [2.29, 2.65, 30.16], [0.58, 2.98, 29.09], [1.15, 1.33, 26.95], [0.58, 2.97, 24.86], [2.27, 2.67, 23.83], [1.2, 1.37, 22.64], [0.01, 2.5, 20.32]], "largest_force_eV_per_A": 0.128}, "notes_on_the_results": {"warnings": ["Relaxation hadn't settled in the joined cell (0.13 eV/Å)."]}, "run_times": ["structure search with the learned potential PET-MAD and D3 (120 atoms): 160 s on 16 vCPUs (AMD EPYC).", "r²SCAN+rVV10 relaxation of a slab in our DFT code, 6 runs (56 to 120 atoms): 49 to 1,509 s each on 16 vCPUs (AMD EPYC, Intel Xeon).", "r²SCAN+rVV10 single point of a slab in our DFT code, 5 runs (64 to 120 atoms): 88 to 1,209 s each on 60 vCPUs (AMD EPYC, Intel Xeon).", "r²SCAN+rVV10 single point of a slab in our DFT code, 2 runs (56 atoms): 28 to 75 s each on 16 vCPUs (AMD EPYC).", "r²SCAN+rVV10 relaxation of a slab in our DFT code, 2 runs (120 atoms): 3,864 to 4,220 s each on 16 vCPUs (AMD EPYC)."]}